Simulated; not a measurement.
{"formula": "SrMgB2O5", "space_group": "P2_1/c", "property": "dielectric response", "method": {"name": "r²SCAN perturbation theory, at 0 K", "program": "dft", "known_error": "In our tests against measurements, in r²SCAN, electronic permittivities of main-group and closed-shell compounds were typically 4% too high (65 crystals), and static ones under 20 were 4% off (85, mostly measured at room temperature)."}, "notes": ["The indices and the reflectance, at normal incidence, hold well below the gap and above the vibrations, and the polarisability is by Clausius and Mossotti's relation. A single permittivity is a mean over directions, and the single index and the reflectance follow from the mean electronic permittivity. The principal indices are listed lowest first, and the birefringence is their spread.", "Tensors have x along a and y in the plane of a and b, and a Born tensor is that of the atom at its site's listed position, with a row for each direction of the field. An element's sites are numbered in the structure's order.", "The listed frequencies are harmonic, at Γ and transverse, with each degenerate set given once. Stability away from Γ wasn't calculated.", "The remaining notes are on the crystal's structure and ground state.", "The gap in r²SCAN is typically 20 to 30% too narrow, by our tests."], "structure": {"cell": {"a": 6.466, "b": 5.333, "c": 12.036, "beta": 102.59}, "sites": [["Sr", "4e", 0.1852, 0.1097, 0.1905], ["Mg", "4e", 0.347, 0.5857, 0.3945], ["B", "4e", 0.183, 0.0904, 0.4325], ["B", "4e", 0.3558, 0.6334, 0.1172], ["O", "4e", 0.1281, 0.1817, 0.8845], ["O", "4e", 0.1514, 0.6226, 0.8699], ["O", "4e", 0.2849, 0.082, 0.5493], ["O", "4e", 0.3774, 0.6036, 0.2303], ["O", "4e", 0.3978, 0.6493, 0.5666]], "relaxed_in": "r²SCAN", "starting_structure": "a calculated one from the Materials Project"}, "values": {"static_permittivity": 7.93, "electronic_permittivity": 2.76, "ionic_permittivity": 5.17, "refractive_index": 1.66, "principal_refractive_indices": [1.61, 1.684, 1.69], "birefringence": 0.08, "reflectance_below_the_gap": 0.062, "electronic_polarisability_Å3_per_formula_unit": 8.95, "static_permittivity_tensor": [[7.47, 0, 0.46], [0, 9.03, 0], [0.46, 0, 7.29]], "electronic_permittivity_tensor": [[2.59, 0, 0], [0, 2.84, 0], [0, 0, 2.86]], "born_charges_e": [{"site": "Sr", "mean": 2.48, "tensor": [[2.49, -0.01, -0.08], [-0.01, 2.56, -0.05], [-0.03, -0.12, 2.39]]}, {"site": "Mg", "mean": 2.11, "tensor": [[1.95, -0.09, -0.06], [-0.1, 2.19, 0.05], [-0.13, 0.07, 2.19]]}, {"site": "B1", "mean": 2.07, "tensor": [[0.89, -0.16, 0.46], [-0.17, 2.6, -0.18], [0.45, -0.03, 2.72]]}, {"site": "B2", "mean": 2.01, "tensor": [[0.91, 0.6, -0.12], [0.58, 2.36, -0.02], [-0.12, 0.22, 2.77]]}, {"site": "O1", "mean": -1.77, "tensor": [[-1.4, -0.21, -0.12], [-0.24, -2.3, -0.37], [-0.12, -0.39, -1.6]]}, {"site": "O2", "mean": -1.73, "tensor": [[-1.29, 0.06, -0.05], [0.1, -2.13, 0.33], [-0.06, 0.39, -1.78]]}, {"site": "O3", "mean": -1.71, "tensor": [[-0.89, 0.25, -0.32], [0.26, -1.69, 0.45], [-0.32, 0.48, -2.55]]}, {"site": "O4", "mean": -1.74, "tensor": [[-1.28, -0.07, 0.08], [-0.08, -1.47, 0.16], [0.09, 0.12, -2.47]]}, {"site": "O5", "mean": -1.72, "tensor": [[-1.35, 0.33, 0.21], [0.32, -2.11, -0.31], [0.23, -0.25, -1.69]]}], "infrared_active_frequencies_cm-1": [85, 99, 114, 137, 141, 154, 165, 172, 174, 180, 191, 203, 219, 222, 250, 272, 283, 299, 301, 317, 336, 350, 364, 394, 415, 445, 450, 481, 482, 492, 505, 639, 654, 676, 686, 712, 712, 751, 753, 850, 852, 1011, 1015, 1151, 1208, 1273, 1302, 1346, 1361, 1385, 1424], "permittivity_that_each_adds": [0.06, 0.06, 0.45, 0.59, 0.89, 0.29, 0.14, 0.04, 0.26, 0.19, 0.01, 0.02, 0.01, 0.17, 0.03, 0.0, 0.06, 0.12, 0.04, 0.13, 0.1, 0.02, 0.33, 0.19, 0.02, 0.18, 0.0, 0.02, 0.0, 0.05, 0.03, 0.07, 0.01, 0.0, 0.01, 0.09, 0.0, 0.0, 0.0, 0.0, 0.0, 0.0, 0.0, 0.17, 0.08, 0.05, 0.01, 0.08, 0.0, 0.06, 0.03], "other_optical_frequencies_cm-1": [70, 87, 90, 101, 109, 119, 138, 141, 162, 163, 173, 180, 199, 201, 225, 247, 250, 260, 271, 277, 287, 307, 330, 337, 365, 370, 387, 398, 421, 427, 491, 500, 500, 505, 637, 647, 683, 683, 719, 720, 768, 770, 853, 855, 1015, 1017, 1161, 1164, 1278, 1279, 1349, 1361, 1394, 1440], "highest_polar_longitudinal_frequency_cm-1": 1484}, "ground_state": {"method": "r²SCAN", "program": "dft", "energy_above_hull_meV_per_atom": 0, "magnetic_order": "none"}, "notes_on_the_results": {"notes": ["Of the 5.17 that the ions add to the mean permittivity, 0.89 comes from the vibration at 141 cm⁻¹ (kinetic energy 43% Sr, 38% O and 11% Mg), 0.59 from that at 137 cm⁻¹ (46% O and 46% Sr) and 0.45 from that at 114 cm⁻¹ (58% Sr and 32% O). The polar vibrations' mean frequency, weighted by what each adds and taken over inverse squares, is 175 cm⁻¹.", "The lowest optical vibration's kinetic energy is 55% Sr, 25% O and 15% Mg, and the highest one's 69% B and 30% O.", "The structure's symmetry forbids piezoelectricity."]}, "run_times": {"this_property": ["r²SCAN DFPT Γ-point phonons, permittivity and Born charges with their ground state (36 atoms, 24 k-points, further k-points of its own for the field's response): 1.8 min on 16 vCPUs (AMD EPYC)."]}}